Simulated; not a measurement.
{"material": "amorphous SiO₂/largely crystalline HfO₂ with an oxide layer of 50% Na and 50% Zr", "family": "dipole layers between amorphous silica and largely crystalline hafnia", "design": {"dopant": "Zr", "codopant": "Na", "share": 50}, "added_cations_1e14_per_cm2": {"Na": 3.63, "Zr": 3.63}, "method": "Learned potentials made this structure. NEP89 quenched the two films, and PET-MAD relaxed them, and then, with every mass set to 25 u, melted the middle of the stack at 5000 K, held it at 3200 K for 4.5 ps, cooled it to 1400 K in 9 ps and then to 100 K, and relaxed it. r²SCAN at 500 eV (PAW, Γ point, dipole correction) then relaxed it for up to 12 steps, towards 0.12 eV/Å. Atoms tagged 0 stayed where the potentials put them, and those tagged 2 moved as one body. The undoped stacks' and crystalline oxides' values were calculated beforehand in the DFT code, with the same PAW files. A threshold shift is the vacuum step of a blank, which is the same stack with a layer of HfO₂, less this stack's.", "check_against_measurements": "This method missed its check: for six elements, differences between mean shifts were 0.32 V off, where 0.25 was allowed and predicting no change gives 0.44. That supports a large change's direction, and not its size. The other quantities are unchecked. No measured shift was compared for Na. No measured shift was compared for Zr.", "limits": "There is no silicon channel, gate metal or fixed charge, and the layer was put at the interface by hand. The potentials have no explicit long-range electrostatics. PET-MAD's energies favour large dipoles more than r²SCAN's do, so it probably exaggerates differences between layers. The slab's free faces can set its gap. The melt's height is fixed by an assumed volume for each oxide, which the added thickness mostly repeats.", "note": "This is one small glass. Its step scatters from glass to glass by 0.6 to 1.2 V, depending on the layer, so only the mean of many is a prediction. A state's shares are as the DFT code divides it among the atoms, and another division would give other shares.", "zero_of_the_shifts": "The blank only adds HfO₂ to HfO₂, which should shift nothing, yet its vacuum step lies 0.26 ± 0.05 V from that of the stack with no layer, for an unknown cause. So the zero of these shifts is unsure by about that much, and those from the blank were mostly more negative than the measured ones.", "threshold_shift_of_all_cells_V": {"mean": -0.966, "standard_error": 0.083, "cells": 127, "mean_from_the_stack_with_no_layer": -0.701}, "r2SCAN": {"vacuum_step_hafnia_less_silica_eV": 0.327, "slab_gap_eV": 3.567, "highest_filled_state_shares": {"O": 0.94, "Si": 0.0, "Hf": 0.05, "Zr": 0.0, "Na": 0.0}, "lowest_empty_state_shares": {"O": 0.67, "Si": 0.3, "Hf": 0.0, "Zr": 0.0, "Na": 0.03}, "threshold_shift_V": -1.354, "largest_force_left_eV_per_angstrom": 0.067, "dopants": {"Na": {"effective_coordination_number": 4.44, "oxygen_bond_angstrom": 2.384, "share_of_its_oxygens_on_Si": 0.63, "share_of_its_oxygens_on_Hf": 0.53}, "Zr": {"effective_coordination_number": 4.88, "oxygen_bond_angstrom": 2.072, "share_of_its_oxygens_on_Si": 0.21, "share_of_its_oxygens_on_Hf": 0.89}}, "Si_O_Si_bridges": 43, "oxygens_on_one_Si": 10, "O_O_bonds": 0}, "structure_from_the_learned_potentials": {"cell_angstrom": [10.5, 10.5, 28.0], "elements": "O Si O Si O O O O O O Si O Si O O O O Si O Si O O O Si O O Si O O O O Si Si Si O O Si O Si O O O O O O O Si Si Si O Si O Si Si O Si O O O O Si O Si Si O O O O O O Si O O Hf O O O O O O O Hf O O Hf O O Hf Hf Hf Hf O O O O O Hf O O O O O Hf O Hf Hf Hf O Hf O Hf Hf O O O Hf O Hf Hf O O O O Hf O O O O O O Hf O O Hf O O Hf O O Hf Hf O O O O O O Zr O O O Na O Na O O Zr Na Na Zr O Zr", "tags": "100011000101101101011011100110011111000111001110001001111000010000000100112112122211122211122211212112212121122112112112212212222112221121122211111111111111111111", "positions_angstrom": [[1.018, 3.227, 10.099], [8.499, 0.38, 6.356], [6.005, 5.307, 7.948], [9.253, 5.872, 6.891], [9.035, 2.663, 10.975], [7.14, 3.582, 9.508], [2.183, 1.842, 8.136], [8.112, 10.235, 7.799], [0.698, 2.908, 6.216], [6.306, 8.914, 9.137], [9.8, 2.844, 7.063], [9.591, 5.096, 10.116], [0.967, 1.858, 9.262], [5.594, 0.103, 7.329], [2.793, 5.385, 11.314], [4.525, 7.511, 18.476], [1.512, 9.627, 7.805], [6.314, 7.748, 10.266], [10.091, 1.973, 8.4], [8.879, 6.468, 9.737], [4.573, 4.259, 9.88], [7.318, 10.379, 5.344], [6.981, 0.992, 9.715], [4.367, 5.523, 10.924], [9.343, 5.834, 16.354], [7.854, 5.862, 6.058], [1.434, 7.113, 6.041], [0.397, 1.23, 12.94], [2.643, 8.447, 9.798], [1.994, 0.681, 5.776], [9.397, 4.352, 7.429], [0.237, 1.674, 14.536], [0.387, 0.043, 11.86], [2.042, 4.548, 12.54], [9.199, 2.086, 14.907], [4.037, 10.182, 11.357], [5.011, 2.874, 6.141], [5.503, 6.865, 5.84], [4.252, 7.87, 5.848], [7.295, 6.478, 9.981], [3.542, 7.857, 12.448], [0.697, 0.625, 10.298], [9.069, 6.907, 8.154], [4.816, 9.271, 5.132], [9.391, 9.837, 11.911], [4.885, 6.96, 10.306], [7.447, 2.386, 10.556], [2.5, 8.381, 8.197], [2.096, 2.129, 6.532], [8.59, 2.023, 6.333], [3.0, 8.994, 11.381], [5.71, 4.23, 5.56], [5.738, 3.947, 8.824], [10.207, 3.819, 10.897], [5.886, 7.482, 14.524], [8.65, 8.362, 11.972], [0.435, 4.355, 12.237], [1.685, 7.072, 7.661], [0.053, 6.23, 5.923], [9.991, 10.393, 6.05], [1.025, 9.971, 6.275], [5.269, 5.312, 12.257], [6.66, 10.376, 8.511], [6.28, 5.552, 6.347], [3.852, 8.416, 7.315], [5.303, 1.534, 5.259], [3.381, 3.003, 6.107], [5.571, 2.79, 7.685], [1.128, 8.597, 5.446], [2.886, 3.215, 12.91], [5.718, 0.02, 5.706], [2.946, 6.941, 5.356], [2.606, 4.52, 16.781], [5.464, 1.352, 16.017], [6.346, 9.091, 21.048], [8.682, 7.481, 13.284], [1.409, 9.956, 19.144], [6.343, 3.844, 21.049], [0.974, 3.086, 14.899], [8.096, 3.518, 22.86], [8.095, 8.77, 22.861], [4.594, 4.959, 21.343], [3.459, 7.267, 15.593], [7.208, 0.681, 16.911], [9.676, 1.906, 18.85], [9.844, 9.092, 21.044], [1.102, 1.076, 22.808], [8.094, 10.207, 21.334], [2.946, 3.499, 15.074], [9.886, 6.064, 18.385], [8.831, 3.789, 15.909], [9.848, 1.118, 20.853], [4.596, 1.076, 22.807], [2.842, 3.846, 21.05], [8.544, 8.583, 15.734], [8.224, 10.443, 19.313], [4.596, 10.206, 21.335], [8.654, 7.725, 18.5], [1.093, 3.516, 22.868], [6.532, 2.634, 11.847], [10.05, 0.486, 17.536], [6.345, 6.369, 20.858], [2.844, 7.622, 22.439], [5.649, 2.16, 14.271], [2.844, 2.369, 22.435], [6.182, 3.892, 13.504], [9.845, 2.372, 22.436], [4.69, 4.635, 14.673], [7.794, 6.904, 15.086], [1.09, 8.769, 22.862], [1.095, 4.957, 21.342], [6.443, 3.759, 18.477], [1.003, 7.243, 18.131], [2.847, 1.122, 20.847], [7.734, 2.425, 19.132], [6.631, 7.183, 18.781], [4.59, 3.516, 22.863], [8.509, 9.593, 17.385], [4.911, 8.264, 16.488], [9.848, 3.841, 21.048], [8.088, 1.079, 22.805], [7.761, 4.822, 14.315], [1.101, 6.329, 22.811], [1.093, 10.208, 21.334], [4.579, 10.2, 19.33], [2.849, 6.372, 20.855], [2.843, 9.097, 21.053], [9.844, 6.368, 20.858], [8.097, 6.328, 22.813], [6.992, 3.583, 16.584], [6.282, 0.547, 18.836], [6.343, 1.119, 20.849], [4.596, 8.766, 22.861], [6.346, 7.62, 22.44], [0.941, 0.492, 15.394], [5.127, 9.999, 15.519], [9.845, 7.624, 22.437], [9.672, 3.605, 17.728], [3.014, 9.354, 17.172], [6.343, 2.371, 22.433], [8.097, 4.958, 21.34], [4.595, 6.326, 22.817], [6.51, 9.063, 17.943], [4.614, 4.534, 19.168], [7.025, 8.499, 11.56], [3.376, 1.819, 16.131], [1.07, 4.887, 19.247], [2.598, 8.334, 18.858], [9.429, 7.702, 10.641], [1.451, 2.167, 18.441], [1.508, 9.404, 11.996], [5.451, 9.567, 13.169], [7.815, 5.296, 19.106], [9.95, 9.411, 9.122], [5.25, 2.112, 18.016], [6.499, 6.685, 16.868], [2.629, 3.844, 18.584], [1.36, 6.532, 15.85], [4.202, 1.821, 11.684], [4.102, 6.564, 13.908], [2.229, 5.445, 13.898], [1.758, 0.496, 17.238]]}, "structure_after_r2SCAN": {"cell_angstrom": [10.5, 10.5, 28.0], "elements": "O Si O Si O O O O O O Si O Si O O O O Si O Si O O O Si O O Si O O O O Si Si Si O O Si O Si O O O O O O O Si Si Si O Si O Si Si O Si O O O O Si O Si Si O O O O O O Si O O Hf O O O O O O O Hf O O Hf O O Hf Hf Hf Hf O O O O O Hf O O O O O Hf O Hf Hf Hf O Hf O Hf Hf O O O Hf O Hf Hf O O O O Hf O O O O O O Hf O O Hf O O Hf O O Hf Hf O O O O O O Zr O O O Na O Na O O Zr Na Na Zr O Zr", "tags": "100011000101101101011011100110011111000111001110001001111000010000000100112112122211122211122211212112212121122112112112212212222112221121122211111111111111111111", "positions_angstrom": [[0.998, 3.224, 10.085], [8.499, 0.38, 6.356], [6.005, 5.307, 7.948], [9.253, 5.872, 6.891], [9.025, 2.644, 10.945], [7.13, 3.575, 9.511], [2.183, 1.842, 8.136], [8.112, 10.235, 7.799], [0.698, 2.908, 6.216], [6.312, 8.897, 9.094], [9.8, 2.844, 7.063], [9.568, 5.076, 10.071], [0.969, 1.853, 9.256], [5.594, 0.103, 7.329], [2.745, 5.413, 11.228], [4.486, 7.529, 18.357], [1.512, 9.627, 7.805], [6.307, 7.742, 10.237], [10.091, 1.973, 8.4], [8.872, 6.459, 9.728], [4.544, 4.271, 9.834], [7.318, 10.379, 5.344], [6.974, 0.983, 9.71], [4.328, 5.53, 10.876], [9.308, 5.847, 16.17], [7.854, 5.862, 6.058], [1.434, 7.113, 6.041], [0.4, 1.278, 12.813], [2.625, 8.422, 9.788], [1.994, 0.681, 5.776], [9.397, 4.352, 7.429], [0.19, 1.675, 14.414], [0.392, 0.037, 11.808], [1.996, 4.579, 12.458], [9.137, 2.055, 14.718], [4.056, 10.147, 11.298], [5.011, 2.874, 6.141], [5.503, 6.865, 5.84], [4.252, 7.87, 5.848], [7.291, 6.47, 9.976], [3.524, 7.833, 12.388], [0.702, 0.592, 10.244], [9.069, 6.907, 8.154], [4.816, 9.271, 5.132], [9.397, 9.833, 11.864], [4.879, 6.956, 10.259], [7.437, 2.374, 10.552], [2.5, 8.381, 8.197], [2.096, 2.129, 6.532], [8.59, 2.023, 6.333], [2.994, 8.984, 11.356], [5.71, 4.23, 5.56], [5.738, 3.947, 8.824], [10.18, 3.809, 10.87], [5.841, 7.485, 14.424], [8.655, 8.36, 11.924], [0.383, 4.392, 12.195], [1.685, 7.072, 7.661], [0.053, 6.23, 5.923], [9.991, 10.393, 6.05], [1.025, 9.971, 6.275], [5.229, 5.29, 12.201], [6.66, 10.376, 8.511], [6.28, 5.552, 6.347], [3.852, 8.416, 7.315], [5.303, 1.534, 5.259], [3.381, 3.003, 6.107], [5.571, 2.79, 7.685], [1.128, 8.597, 5.446], [2.821, 3.235, 12.809], [5.718, 0.02, 5.706], [2.946, 6.941, 5.356], [2.545, 4.516, 16.628], [5.371, 1.338, 15.853], [6.3, 9.092, 20.841], [8.69, 7.426, 13.188], [1.342, 9.935, 18.952], [6.297, 3.846, 20.842], [0.892, 3.101, 14.811], [8.05, 3.519, 22.653], [8.049, 8.771, 22.654], [4.547, 4.96, 21.136], [3.407, 7.246, 15.524], [7.134, 0.666, 16.697], [9.628, 1.923, 18.673], [9.798, 9.094, 20.838], [1.056, 1.077, 22.601], [8.048, 10.208, 21.128], [2.893, 3.474, 14.971], [9.844, 6.049, 18.223], [8.849, 3.792, 15.707], [9.801, 1.119, 20.647], [4.55, 1.077, 22.6], [2.796, 3.847, 20.843], [8.476, 8.592, 15.554], [8.171, 10.459, 19.107], [4.55, 10.207, 21.129], [8.615, 7.733, 18.304], [1.046, 3.517, 22.661], [6.531, 2.622, 11.839], [9.991, 0.509, 17.352], [6.299, 6.37, 20.651], [2.798, 7.623, 22.233], [5.363, 2.173, 14.101], [2.798, 2.37, 22.228], [6.117, 3.899, 13.463], [9.799, 2.373, 22.229], [4.635, 4.646, 14.621], [7.761, 6.883, 14.986], [1.044, 8.77, 22.655], [1.048, 4.958, 21.136], [6.413, 3.791, 18.223], [0.957, 7.23, 17.965], [2.801, 1.124, 20.641], [7.676, 2.448, 18.91], [6.604, 7.192, 18.626], [4.544, 3.517, 22.657], [8.459, 9.607, 17.201], [4.851, 8.294, 16.389], [9.802, 3.842, 20.842], [8.041, 1.08, 22.598], [7.74, 4.831, 14.15], [1.055, 6.33, 22.605], [1.047, 10.21, 21.128], [4.526, 10.236, 19.114], [2.803, 6.373, 20.648], [2.797, 9.098, 20.846], [9.798, 6.369, 20.651], [8.05, 6.329, 22.606], [6.974, 3.544, 16.32], [6.233, 0.572, 18.638], [6.297, 1.12, 20.642], [4.55, 8.767, 22.654], [6.299, 7.621, 22.233], [0.906, 0.483, 15.232], [5.025, 10.002, 15.352], [9.799, 7.626, 22.23], [9.622, 3.63, 17.535], [2.96, 9.336, 17.02], [6.296, 2.372, 22.226], [8.05, 4.959, 21.133], [4.549, 6.327, 22.61], [6.464, 9.062, 17.75], [4.578, 4.531, 18.962], [7.032, 8.515, 11.507], [3.281, 1.807, 16.047], [1.029, 4.867, 19.05], [2.548, 8.299, 18.701], [9.437, 7.703, 10.598], [1.371, 2.16, 18.292], [1.51, 9.404, 11.972], [5.453, 9.492, 13.105], [7.786, 5.299, 18.917], [9.942, 9.406, 9.118], [5.209, 2.147, 17.814], [6.437, 6.627, 16.742], [2.6, 3.814, 18.426], [1.283, 6.512, 15.701], [4.247, 1.718, 11.928], [4.068, 6.552, 13.87], [2.182, 5.456, 13.814], [1.701, 0.484, 17.104]]}, "run_times": ["melt and quench of 2 cells with the learned potential PET-MAD, 64 runs (162 atoms): 2,088 to 6,656 s each on 4 vCPUs (AMD EPYC, Intel Xeon).", "r²SCAN relaxation, 127 runs (162 atoms): 109 to 982 s each on 16 vCPUs (AMD EPYC, Intel Xeon).", "HSE06 single point, 4 runs (162 atoms): 477 to 1,001 s each on 16 vCPUs (AMD EPYC, Intel Xeon)."]}